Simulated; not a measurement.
{"formula": "SrGa4", "space_group": "I4/mmm", "property": "orbital make-up of the electronic states", "method": {"name": "r²SCAN, with Löwdin's projections of the states", "program": "our DFT code", "known_error": "In our tests on 61 crystals, our DFT code and VASP agreed within 0.05 eV on a centre and 1 point on a share nine times in ten, but another choice of orbitals often changes a share by 10 to 60% of itself, and typically moves a centre by 0.1 eV, or by 0.3 for an early metal's d and 0.7 for a metal's p."}, "notes": ["Our DFT code projects the states on free atoms' orbitals, made orthogonal by Löwdin's method, and our own script averages over energy, so counts and shares are approximate.", "A shell's centre is the mean energy of the middle 80% of its filled states, over all its element's atoms, and its marks are the means around their 10% and 90% points. Its count includes its share of the bonds, so a formally empty shell has one too.", "Energies are from the Fermi level, and states are counted down to −17 eV. A shell may have gaps between its marks, so its centre is a mean and needn't be a level. Weight in a distant band can pull a mark far out, and the centre too.", "Densities of states are of both spins, and are converged to about 5%, except beside narrow peaks and in dips. Those at the Fermi level are averaged over about 0.1 eV, so beside a steep edge they take in its tail.", "The rest of the states lies in shells that aren't named, such as most elements' outer s, or in no orbital, as between the atoms. Most metals' empty p shells aren't projected on, so their neighbours' counts and shares take in part of that weight.", "The empty d shell of Sr is projected on for the shares, and not for the counts.", "The d shell of Sr is wide enough to take in part of the neighbours' states, so its weight at the Fermi level can be too high."], "values": {"filled_shells": {"Ga 4s": {"electrons_per_atom": 1.1, "centre_eV": -6.66, "lower_mark_eV": -10.0, "upper_mark_eV": -2.3}, "Ga 4p": {"electrons_per_atom": 2.3, "centre_eV": -3.47, "lower_mark_eV": -8.3, "upper_mark_eV": -0.8}}, "states_at_the_fermi_level_per_eV_per_atom": 0.18, "mean_states_per_eV_per_atom_in_ranges_from_the_fermi_level": {"−1.5 to 0 eV": 0.31, "−0.3 to 0 eV": 0.21, "0 to 0.3 eV": 0.17, "0 to 1.5 eV": 0.34}, "shares_at_the_fermi_level_percent": {"Ga 4p": 68, "Sr 4d": 15, "Ga 4s": 14, "the rest": 3}, "states_at_the_fermi_level_per_eV_per_atom_of_its_element": {"Sr 4d": 0.13, "Ga 4s": 0.032, "Ga 4p": 0.15}}, "structure": {"cell": {"a": 4.423, "c": 10.695}, "sites": [["Sr", "2a", 0, 0, 0], ["Ga", "4d", 0, 0.5, 0.25], ["Ga", "4e", 0, 0, 0.3825]], "relaxed_in": "r²SCAN", "starting_structure": "a measured one from the Crystallography Open Database"}, "ground_state": {"method": "r²SCAN", "program": "our DFT code", "energy_above_hull_meV_per_atom": 0, "magnetic_order": "none"}, "notes_on_the_results": {"notes": ["Within 1.5 eV of the Fermi level the density of states, per eV and atom and averaged over about 0.1 eV, is highest (0.61) at +1.40 eV. Within 1.5 eV of the Fermi level it is lowest (0.15) at +0.05 eV."]}, "run_times": {"this_property": ["Our DFT code, r²SCAN single point with density of states, 2 runs (5 atoms, 9×9×9 k-mesh, 16×16×16 k-mesh for the density of states): 30 to 41 s each on 4 vCPUs (Intel Xeon).", "Of these, the runs added for the analysis of the shells used 2.7 vCPU-minutes.", "Of these, the runs added for the analysis of the Fermi level used 2.0 vCPU-minutes."]}}